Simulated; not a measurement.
{"formula": "VMnRh4Ga2", "space_group": "P4/mmm", "property": "magnetic ground state among collinear orders", "method": {"name": "r²SCAN", "program": "dft", "known_error": "On metals of V to Ni other than oxides and halides in our tests, it told rightly whether a magnet has a net moment or is an antiferromagnet in 82 of 96, made strong magnets' net moments 14% too large on average, and gave moments to 13 of 22 that have no magnetic order. Its competing phases and elements may have used any of our builds. Put on one zero, their energies agreed within 0.13 meV per atom in nine of ten, but about one magnetic run in fifty ended in another state."}, "notes": ["The moments are spins alone, and a site's is that within a sphere whose radius is about 0.4 of its atom's shortest bond.", "A label such as Ga1 counts that element's sites, in the structure's order.", "The polarisation is averaged over about 0.1 eV.", "Moments that are too large can reverse the polarisation's sign, as they do in iron.", "In our tests r²SCAN made most magnetic metals' net moments too large, a few by over half. A weak moment can be several times too large, and even a large one may not be real."], "caution": "Some of these results are doubtful; see the notes after them.", "structure": {"cell": {"a": 4.255, "c": 6.04}, "sites": [["V", "1a", 0, 0, 0], ["Mn", "1d", 0.5, 0.5, 0.5], ["Rh", "4i", 0, 0.5, 0.2452], ["Ga", "1b", 0, 0, 0.5], ["Ga", "1c", 0.5, 0.5, 0]], "relaxed_in": "r²SCAN", "starting_structure": "a calculated one from the Open Quantum Materials Database"}, "values": {"magnetic_order": "ferromagnetic", "kind_of_order_is_decided_in_this_method": true, "net_moment_μB_per_formula_unit": 6.06, "magnetisation_T": 0.65, "site_moments_μB": {"V": 1.01, "Mn": 3.91, "Rh": 0.29, "Ga1": -0.04}, "spin_polarisation_at_fermi_level_percent": 82, "list_of_orders": [{"order": "parallel spins", "energy_meV_per_magnetic_atom": 0}, {"order": "spins opposed in none of the Mn–Mn pairs at 4.26 Å and 1/4 of the Mn–V pairs at 4.26 Å", "energy_meV_per_magnetic_atom": 23}, {"order": "Mn opposed to V (spins opposed in none of the Mn–Mn pairs at 4.26 Å and all of the Mn–V pairs at 4.26 Å) (1.4 μB on V)", "energy_meV_per_magnetic_atom": 32}]}, "ground_state": {"method": "r²SCAN", "program": "dft", "energy_above_hull_meV_per_atom": 0}, "notes_on_the_results": {"notes": ["By their coarse meshes of k-points, the list's energies can be several meV off.", "This is the lowest state found from eight collinear starts. The list's distances and energies, per V or Mn atom, are from rougher runs with fewer k-points, on the structure relaxed from parallel spins. With the two compared states relaxed and with the full k-points, the best other state of short period, with Mn opposed to V, lies 25 meV per V or Mn atom higher. An order that turns over less often, as with two layers up and two down, or unevenly, as with one spin in four, lies closer to parallel spins, at +23 meV per V or Mn atom in the rougher runs, but isn't counted as the best other state. The list leaves out further states, from +37 up."]}}